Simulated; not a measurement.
{"formula": "WN2", "space_group": "P6_422", "property": "refractive index and optical absorption", "method": {"name": "r²SCAN by independent particles, moved to HSE06's gap, without excitons, local fields, phonons or spin–orbit coupling", "program": "dft", "known_error": "In our tests on 54 crystals with direct gaps over 1.2 eV, it missed the refractive index measured below the gap by 3% on average, while Abbe numbers were about a quarter too high, and absorption near the edge was often only half the measured."}, "notes": ["The onsets share the error of HSE06's gap. In our tests on 150 semiconductors to which it gave 1 to 4 eV, HSE06 missed the measured gap by 0.3 eV on average, and was up to about 1 eV too narrow in ionic ones.", "The remaining notes are on the crystal's structure and ground state.", "The gap in r²SCAN is typically 20 to 30% too narrow, by our tests."], "caution": "Some of these results are doubtful; see the notes after them.", "values": {"refractive_index_at_long_wavelengths": 2.86, "electronic_permittivity": 8.16, "refractive_index_at_589_nm": 3.84, "refractive_index_at_589_nm_by_polarisation": {"across c": 3.76, "along c": 4.01}, "birefringence_at_long_wavelengths": 0.129, "birefringence_at_589_nm": 0.253, "abbe_number": null, "onset_of_direct_absorption_at_1_per_μm_eV": 1.87, "onset_above_band_gap_eV": 0.26, "onset_of_direct_absorption_at_10_per_μm_eV": 2.24, "direct_absorption_at_589_nm_per_μm": 4.2, "efficiency_of_an_ideal_solar_cell_0.5_μm_thick_by_direct_absorption_percent": 21.4}, "structure": {"cell": {"a": 5.807, "c": 6.391}, "sites": [["W", "3c", 0.5, 0, 0], ["N", "6j", 0.2112, 0.4224, 0.5]], "relaxed_in": "r²SCAN", "starting_structure": "a calculated one from the Materials Project"}, "ground_state": {"method": "r²SCAN", "program": "dft", "energy_above_hull_meV_per_atom": 173, "magnetic_order": "none"}, "notes_on_the_results": {"notes": ["Every transition is moved up by 0.48 eV, which makes the least direct gap 1.80 eV, as in HSE06. The band gap in HSE06 is 1.61 eV, and without phonons nothing is absorbed between the two.", "The transition across r²SCAN's least direct gap, at A, is allowed: its Kane energy 2|p|²/m is 1.04 eV, as a mean over polarisations (1.6 across c and 0.00 along c). That is summed over the 2 transitions within about 0.03 eV of the lowest. Another strong transition lies only 0.05 eV higher, and isn't counted.", "The polarisations' onsets lie close together: their spread, from where one reaches 1 per μm to where all do, is 0.07 eV.", "Up to 9 eV, the mean ε₂, smoothed, has a peak of 14 at 2.9 eV.", "Light of 589 nm lies above the direct gap, so the index there is the real part of a complex one, which we haven't tested and which can change fast with the wavelength. The mean index rises by 0.6243 from 656 to 486 nm, for an Abbe number of 4.6, which doesn't count, since the crystal absorbs at or near those wavelengths.", "Sunlight (AM1.5G) offers 25.3 mA/cm² above the band gap of 1.61 eV, of which a film 500 nm thick on a mirror, with no reflection at its front, absorbs 17.9 by direct transitions. With only the radiative loss of a perfect absorber with that gap, a film's efficiency would be 21.4%.", "Spin–orbit coupling, which is left out, narrows the least direct gap by 0.09 eV, and may move the onsets by as much.", "The remaining notes are on the crystal's structure and ground state.", "Another structure of this formula, one from the Materials Project in space group P6_3/mmc, lies 66 meV per atom below the crystal."]}, "run_times": {"this_property": ["HSE06 single point with band energies (9 atoms, 5×5×5 k-mesh, bands at 8 k-points): 19 s on 16 vCPUs (AMD EPYC).", "r²SCAN single point with independent-particle optics, 2 runs (9 atoms, 5×5×5 k-mesh): 9 s (1 k-point for the optics, 29 empty bands) and 2.1 min (52 empty bands) on 4 vCPUs (AMD EPYC).", "Together these used 14 vCPU-minutes."]}}